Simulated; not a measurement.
{"formula": "RuPt7", "space_group": "Fm-3m", "property": "optical response and colour of a metal", "method": {"name": "r²SCAN", "program": "dft", "known_error": "In our tests on 21 metals, its reflectance near 633 nm missed the measured one by 4 percentage points in the median, but by 19 to 28 in copper, TiN and AuAl₂, and in an earlier test by 38 in VN."}, "notes": ["The spectrum is that of independent particles, without local fields or spin–orbit coupling. The free electrons' damping isn't calculated, but taken as 0.1 eV. The transitions between bands are smeared by 0.1 eV, and their lifetimes, which would smooth peaks and dips, are left out.", "A reflectance is a flat surface's at normal incidence, and the colour is that of its mirror reflection in daylight. They and ε are means over polarisations. The film is free-standing and has that mean ε, and the sunlight is AM1.5G. The sphere is far smaller than the wavelength, and a value for a range is a mean over photon energy.", "These are the figures of the magnetic order that is given, and can change much with that order. The plasma energy and colour can be far off if the moments are false. Its magnetic order, with its orbitals, has less symmetry than the structure, and so adds to any difference between polarisations. Domains, or warmth, would average that part out.", "The lowest plasmon is taken as the first energy at which ε₁ rises through zero with an ε₂ under 2, or under 5 if that zero is sharp.", "The remaining notes are on the crystal's structure and ground state.", "The magnetic orders were compared without spin–orbit coupling, which is strong on Ru, and can change which is lowest.", "r²SCAN can give a metal moments that are too large, or that the real one lacks, and can choose the wrong order."], "caution": "The crystal's structure or ground state is in some doubt; see the notes after the results.", "structure": {"cell": {"a": 7.86}, "sites": [["Ru", "4a", 0, 0, 0], ["Pt", "4b", 0.5, 0.5, 0.5], ["Pt", "24d", 0, 0.25, 0.25]], "relaxed_in": "r²SCAN", "starting_structure": "a calculated one from the Alexandria database"}, "values": {"unscreened_plasma_energy_of_free_electrons_eV": 4.85, "polarisation_of_plasmon_and_onset": "in the direction in which the crystal conducts best", "lowest_plasmon_eV": null, "interband_onset_eV": null, "reflectance_percent": {"450 nm": 74, "550 nm": 77, "633 nm": 79, "650 nm": 80}, "permittivity_at_633_nm": {"ε1": -27, "ε2": 25}, "interband_ε2": {"0.5 eV": 233, "0.75 eV": 149, "1 eV": 86, "1.25 eV": 56, "1.5 eV": 38, "2 eV": 24, "3 eV": 11, "5 eV": 4.6}, "plasmonic_quality_−ε1/ε2_at_633_nm": 1.1, "colour_CIELAB": {"L*": 91, "a*": 0, "b*": 2, "C*": 2}, "sunlight_absorbed_by_an_opaque_piece_percent": 19, "daylight_through_a_10_nm_film_percent": 15, "width_of_hyperbolic_range_eV": null, "absorption_of_a_small_sphere_in_water_um2_per_um3": {"400 to 700 nm": 9.4, "700 to 1350 nm": 1.6}, "mean_interband_ε2_from_800_to_2500_nm": 101}, "ground_state": {"method": "r²SCAN", "program": "dft", "energy_above_hull_meV_per_atom": 35, "magnetic_order": "antiferromagnetic"}, "notes_on_the_results": {"notes": ["The free electrons' plasma energy is 4.85 eV (5.3 along b, 5.3 along a and 3.8 along c). The plasmon is given for light polarised in the direction in which the crystal conducts best. That polarisation's ε₁ first rises through zero at 6.54 eV, but with an ε₂ of 3.3 that is too damped to count as a plasmon. With such a loss a zero counts only if its width is under a fifth of its energy, and this one's width is 2.90 eV. That polarisation has no plasmon up to 24 eV.", "For light polarised in the direction in which the crystal conducts best, the ε₂ of the transitions between bands is already over 1 at 0.3 eV, the lowest energy that is looked at, so no onset is given.", "The absorption of a small sphere of it in water has no strong, clear peak between 0.5 and 5 eV, but rises to 116 μm² per μm³ by 5 eV. The sphere's plasmon needs ε₁ near −3.5 and a small ε₂.", "From 6.55 eV to 6.60 eV, ε₁ is negative for one polarisation and positive for another. But to count as hyperbolic it has to be larger in size than ε₂ in both, and no such range is 0.05 eV wide. Within that stretch it comes nearest at 6.57 eV, where ε is −0.08 + 3.3i along c and 0.06 + 3.3i along b.", "The order of its spins splits polarisations that the structure makes alike, so its contrast between polarisations and any hyperbolic range may owe something to that order, and aren't given as values.", "The remaining notes are on the crystal's structure and ground state.", "In its magnetic order, a distortion strains the crystal by up to 0.3%, which is averaged out in the structure that is given."]}, "run_times": {"this_property": ["r²SCAN single point with independent-particle optics (16 atoms, 392 k-points, 196-point k-mesh for the optics, 301 bands, k·p interpolation between the k-points, spin-polarised): 82 s on 16 vCPUs (AMD EPYC)."]}}